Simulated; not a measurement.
{"formula": "Ce4MoO10", "space_group": "R-3m", "property": "effective masses", "method": {"name": "r²SCAN+U without spin–orbit coupling or phonons, as the bare bands' conductivity masses, averaged over each edge's carriers at 300 K", "program": "The DFT code and BoltzTraP2 26.3.1"}, "notes": ["A carrier's mass is the harmonic mean over directions.", "The distance to the next band is the least at one k-point, among the states within 0.1 eV of the edge.", "A density-of-states mass is that of one band with both spins which would hold as many carriers.", "The moments are held in their order, which a real crystal may have lost at 300 K. Another order, even of nearly the same energy, can halve or double a heavy mass.", "Values are capped at 50 mₑ. A heavier mass is only rough, and the interpolation's noise can make it far too light.", "These masses can depend strongly on the U, and with the same U two codes differed by a quarter in one of our tests. Real carriers in such a crystal may hop as small polarons, which are left out.", "Coordinates of k are in the reciprocal axes of the conventional cell.", "The remaining notes are on the crystal's structure and ground state.", "The gap in r²SCAN+U may be too narrow, but a U on Mo or W can also open a gap in a crystal that is really a metal.", "r²SCAN+U can choose the wrong magnetic order, or give one to a crystal that really has none."], "caution": "Some of these results are doubtful; see the notes after them.", "structure": {"cell": {"a": 3.775, "c": 46.394}, "sites": [["Ce", "6c", 0, 0, 0.2013], ["Ce", "6c", 0, 0, 0.3961], ["Mo", "3a", 0, 0, 0], ["O", "6c", 0, 0, 0.0449], ["O", "6c", 0, 0, 0.1495], ["O", "6c", 0, 0, 0.2532], ["O", "6c", 0, 0, 0.3455], ["O", "6c", 0, 0, 0.448]], "relaxed_in": "r²SCAN+U (U = 1 eV on Ce and 2.7 eV on Mo)", "starting_structure": "a calculated one from the Alexandria database"}, "values": {"electron_mass_mₑ": 20, "electron_masses_by_direction_mₑ": {"in the ab plane": 14, "along c": "over 50"}, "electron_density_of_states_mass_mₑ": 20, "effective_density_of_conduction_states_at_300_K_per_cm3": 2.2e+21, "conduction_bottom_at": "zone-boundary point k = (0.5, 0, 0.5)", "distance_to_the_next_conduction_band_of_its_spin_eV": 0.02, "distance_to_the_conduction_bottom_of_the_other_spin_eV": 0.01, "hole_mass_mₑ": 5.1, "hole_masses_by_direction_mₑ": {"in the ab plane": 3.4, "along c": "over 50"}, "hole_density_of_states_mass_mₑ": 6.1, "effective_density_of_valence_states_at_300_K_per_cm3": 3.7e+20, "valence_top_at": "zone-boundary point k = (0.5, 0, 0.5)", "distance_to_the_next_valence_band_of_its_spin_eV": 0.5, "distance_to_the_valence_top_of_the_other_spin_eV": 1.04}, "ground_state": {"method": "r²SCAN+U", "program": "dft", "energy_above_hull_meV_per_atom": 47, "magnetic_order": "ferromagnetic", "kind_of_order_is_decided_in_this_method": false}, "notes_on_the_results": {"notes": ["Electrons, whose edge lies at the zone-boundary point k = (0.5, 0, 0.5): 13.7 mₑ in the ab plane and 500 along c, with a harmonic mean of 20.2. Their density-of-states mass, that of one band with both spins which would hold as many carriers as all their valleys do, is 19.7 mₑ. At the edge's own wavevector, the next band of its spin lies 0.08 eV higher. Among the states within 0.1 eV of the edge, that vertical distance falls to about 0.02 eV. The other spin's edge lies about 0.01 eV higher.", "Holes, whose edge lies at the zone-boundary point k = (0.5, 0, 0.5): 3.42 mₑ in the ab plane and 1500 along c, with a harmonic mean of 5.13. Their density-of-states mass, that of one band with both spins which would hold as many carriers as all their valleys do, is 6.07 mₑ. At the edge's own wavevector, the next band of its spin lies 1.03 eV lower. Among the states within 0.1 eV of the edge, that vertical distance falls to about 0.50 eV. The other spin's edge lies about 1.04 eV lower.", "The conduction band may be cerium's 4f, which r²SCAN misplaces.", "The remaining notes are on the crystal's structure and ground state.", "The magnetic order is undecided, since the lowest states are too close to rank with confidence.", "A U works against bonds between atoms of Mo or W, and favours moments in their place. In this crystal, atoms of Mo or W have moments, and their polyhedra share edges or faces. Not all such neighbours really bond. But if these do, their moments, their couplings and the gap may be false, and a form with shorter bonds may be more stable. An oxide may also seem much more stable than it is: of 36 with such moments, the U lowered the energy above the hull in 28, and by over 100 meV per atom in 11."], "on_the_method": {"known_error": "We have no test on magnets or on bands as narrow as its electrons' and holes', whose masses depend strongly on the functional and the U, and whose real carriers often hop as small polarons."}}, "run_times": {"this_property": ["r²SCAN+U single point with band energies, 5 runs (15 atoms, 200 k-points, spin-polarised): from 23 s (bands at 33 k-points) to 96 s (bands at 320 k-points) on 16 vCPUs, summing to 4.1 min.", "BoltzTraP2, band interpolation and Boltzmann transport (15 atoms, 36 bands, 191 irreducible k-points): 16 s on 4 vCPUs (Intel Xeon).", "Together these used 66 vCPU-minutes."]}}